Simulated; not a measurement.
{"material": "amorphous B₅₄Al₂₆Ca₂₀ oxide", "family": "silicate glasses and oxynitrides", "design": {"base": "B", "second": "Al", "second_percent": 26, "third": "Ca", "third_percent": 20, "fourth": null, "fourth_percent": 0, "nitrogen": 0}, "nominal_atomic_percent": {"Al": 10.83, "B": 22.5, "Ca": 8.33, "O": 58.33}, "method": "One cell of this glass, which learned potentials quenched from the melt and DFT then relaxed. One cell's values scatter about the glass's. Springs kept the hot anions from pairing. So fast a quench leaves more disorder than a real glass has, and the composition may really crystallise or unmix. VASP then calculated the cells in r²SCAN+rVV10 at one k-point, without spin. A cell counts as relaxed if no force is over 0.15 eV/Å. A learned potential proposes how the ions follow a strain or a field, and directions in which it slides are pinned. That can leave one cell's modulus a fifth too high. The moduli are Voigt's averages, an upper bound. Neighbours are counted within 1.32 times the cation's usual distance to its three nearest anions, and their means are over the cations. The mean bond length averages each kind of bond's median. The formation energy is from the elements' crystals and molecules, whose runs had their own cutoff and k-meshes, with no correction. The electrons' responses are plain r²SCAN's. The spectrum is of independent electrons on a finer mesh, with the empty bands raised by HSE06's shift. Tauc's line is fitted where α is 30,000 to 200,000 per cm, and no gap is given where it ends well below the cells' lowest transitions. The index is at 633 nm, from ε∞ in a finite field, with that spectrum's dispersion.", "check_against_measurements": {"summary": "Against measurements on dense films and bulk glasses of oxides and oxynitrides, this method's mean error, and its root-mean-square error in a change, were: density 1% low and 5% (45 cases); Young's modulus 18% low and 21% (29 cases); index 1% high and 3% (34 cases); dielectric constant κ 3% low and 37% (76 cases); Tauc gap 13% low and 23% (31 cases, and 1 with no value). Over amorphous materials of all sorts, they were 1% high and 2% for 50 bond lengths, and 1% high and 13% for 53 coordination numbers. No formation energy or thermal conductivity was compared.", "properties": {"density": {"bar": "met", "least_change_taken_as_resolved": "12%"}, "Young's modulus": {"bar": "missed, with an error in a change of 21% (23% among films), against a bar of 11% and 64% for predicting no change", "least_change_taken_as_resolved": "26%"}, "refractive index": {"bar": "missed, with an error in a change of 4.1% among films, against a bar of 3.5% and 19% for predicting no change", "least_change_taken_as_resolved": "7%"}, "dielectric constant κ": {"bar": "missed, with an error in a change of 37% (45% among films), against a bar of 15% and 90% for predicting no change", "least_change_taken_as_resolved": "57%"}, "Tauc gap": {"bar": "missed, with an error in a change of 23%, against a bar of 9% and 39% for predicting no change", "least_change_taken_as_resolved": "26%"}, "mean bond length": {"bar": "missed, with an error in a change of 2.7% among films, against a bar of 2% and 22% for predicting no change", "least_change_taken_as_resolved": "4%"}, "mean coordination number": {"bar": "missed, with an error in a change of 13% (15% among films), against a bar of 10% and 69% for predicting no change", "least_change_taken_as_resolved": "17%"}}}, "atoms_in_the_cell": {"Al": 11, "B": 23, "Ca": 8, "O": 59}, "density_g_per_cm3": 2.503, "youngs_modulus_gpa": 64.144, "mean_coordination": 4.048, "mean_bond_length_angstrom": 1.794, "formation_energy_ev_per_atom": -2.892, "static_dielectric_constant": 6.444, "refractive_index": 1.585, "tauc_gap_ev": 6.909, "bulk_modulus_gpa": 33.277, "shear_modulus_gpa": 27.209, "electronic_dielectric_constant": 2.478, "hse06_gap_between_levels_at_gamma_ev": 5.986, "failures": [], "structure_from_the_learned_potential": {"cubic_cell_side_angstrom": 10.618, "positions_angstrom": {"Al": [[3.209, 0.326, 10.064], [7.87, 4.001, 3.39], [3.866, 7.196, 8.142], [1.383, 7.631, 6.059], [2.211, 3.336, 3.033], [9.758, 4.213, 8.19], [0.27, 10.121, 6.192], [6.199, 5.21, 1.617], [7.435, 1.497, 1.49], [8.979, 1.476, 4.369], [3.471, 7.502, 3.515]], "B": [[4.941, 3.618, 3.845], [8.026, 4.86, 9.557], [4.227, 6.013, 5.732], [5.04, 9.696, 8.766], [2.777, 2.504, 0.782], [0.759, 5.528, 4.042], [2.437, 9.619, 5.2], [5.889, 8.014, 2.581], [7.307, 9.999, 3.142], [8.734, 4.591, 5.502], [5.784, 5.324, 9.022], [6.412, 8.787, 6.988], [9.828, 1.412, 7.354], [4.869, 10.114, 5.703], [1.155, 1.043, 3.891], [0.677, 0.216, 9.075], [9.135, 0.979, 9.658], [4.648, 3.886, 7.119], [1.393, 6.129, 8.484], [5.438, 1.907, 5.683], [5.048, 3.06, 0.977], [1.229, 6.705, 1.92], [9.092, 8.955, 0.015]], "Ca": [[4.228, 0.272, 2.749], [2.99, 4.143, 9.422], [9.224, 6.439, 1.093], [9.204, 7.409, 7.794], [1.405, 3.892, 6.254], [2.487, 8.259, 0.125], [6.578, 1.948, 8.844], [8.582, 7.873, 4.64]], "O": [[10.302, 8.482, 5.919], [8.761, 1.16, 8.338], [4.964, 4.953, 6.208], [5.283, 4.126, 8.588], [5.218, 2.357, 4.42], [7.473, 8.124, 6.578], [6.232, 2.501, 0.679], [6.046, 6.913, 1.831], [9.567, 0.839, 6.03], [1.287, 10.557, 4.738], [4.771, 0.353, 9.186], [7.918, 4.819, 1.794], [0.712, 7.003, 0.727], [8.501, 3.265, 5.082], [5.375, 6.505, 8.595], [3.286, 3.623, 7.294], [9.113, 5.685, 9.45], [4.385, 6.42, 4.477], [6.805, 5.33, 10.01], [3.681, 3.989, 3.654], [0.344, 0.421, 7.747], [5.732, 0.557, 5.833], [6.03, 4.247, 3.269], [2.561, 6.863, 2.162], [7.005, 8.622, 3.179], [2.294, 8.369, 4.477], [0.33, 6.269, 2.927], [2.607, 6.381, 9.152], [2.301, 1.619, 3.431], [1.993, 9.323, 6.527], [10.357, 2.733, 7.412], [9.297, 8.961, 9.393], [8.892, 8.717, 1.231], [10.58, 1.565, 3.654], [4.8, 4.386, 0.836], [0.855, 7.106, 7.749], [1.958, 3.422, 1.295], [4.683, 8.58, 2.851], [8.171, 1.004, 10.603], [5.255, 8.9, 6.172], [0.97, 4.184, 3.922], [6.277, 9.405, 8.228], [3.314, 10.127, 0.94], [5.465, 2.657, 6.803], [8.23, 3.635, 9.026], [8.268, 10.423, 3.986], [3.295, 6.704, 6.562], [1.777, 10.15, 9.395], [0.976, 6.065, 5.254], [4.048, 8.756, 8.905], [6.589, 0.153, 2.267], [10.452, 0.779, 10.007], [9.177, 5.055, 6.709], [0.88, 4.841, 8.498], [4.021, 2.215, 1.419], [2.656, 2.014, 10.145], [8.458, 5.447, 4.451], [8.153, 2.292, 2.871], [3.694, 10.312, 5.037]]}}, "structure_relaxed_by_dft": {"cubic_cell_side_angstrom": 10.628, "positions_angstrom": {"Al": [[3.208, 0.323, 10.067], [7.865, 4.007, 3.38], [3.865, 7.207, 8.168], [1.395, 7.638, 6.065], [2.214, 3.343, 3.036], [9.757, 4.219, 8.199], [0.269, 10.133, 6.187], [6.224, 5.216, 1.556], [7.439, 1.502, 1.484], [8.983, 1.487, 4.363], [3.488, 7.508, 3.519]], "B": [[4.947, 3.637, 3.838], [8.027, 4.862, 9.591], [4.243, 6.021, 5.749], [5.054, 9.709, 8.786], [2.774, 2.5, 0.786], [0.767, 5.532, 4.061], [2.444, 9.632, 5.196], [5.898, 8.018, 2.569], [7.32, 10.008, 3.138], [8.734, 4.596, 5.506], [5.772, 5.313, 9.053], [6.427, 8.798, 6.997], [9.83, 1.413, 7.355], [4.883, 10.124, 5.696], [1.153, 1.048, 3.88], [0.672, 0.219, 9.082], [9.134, 0.981, 9.663], [4.65, 3.881, 7.137], [1.383, 6.144, 8.501], [5.449, 1.912, 5.68], [5.048, 3.068, 0.974], [1.244, 6.694, 1.927], [9.11, 8.959, 0.039]], "Ca": [[4.237, 0.275, 2.734], [2.963, 4.151, 9.438], [9.259, 6.426, 1.121], [9.221, 7.441, 7.815], [1.403, 3.878, 6.264], [2.491, 8.266, 0.145], [6.579, 1.955, 8.851], [8.588, 7.881, 4.643]], "O": [[10.316, 8.487, 5.918], [8.757, 1.157, 8.338], [4.971, 4.951, 6.222], [5.282, 4.113, 8.607], [5.233, 2.378, 4.421], [7.491, 8.131, 6.586], [6.241, 2.516, 0.687], [6.065, 6.917, 1.818], [9.582, 0.848, 6.021], [1.292, 10.571, 4.734], [4.779, 0.358, 9.204], [7.938, 4.814, 1.782], [0.73, 6.98, 0.725], [8.494, 3.266, 5.084], [5.364, 6.495, 8.621], [3.28, 3.634, 7.312], [9.109, 5.698, 9.472], [4.406, 6.442, 4.495], [6.795, 5.32, 10.054], [3.677, 4.0, 3.666], [0.331, 0.414, 7.749], [5.748, 0.558, 5.82], [6.03, 4.265, 3.246], [2.577, 6.85, 2.176], [7.009, 8.631, 3.187], [2.302, 8.372, 4.477], [0.342, 6.28, 2.945], [2.6, 6.395, 9.17], [2.302, 1.618, 3.408], [1.997, 9.337, 6.528], [10.363, 2.737, 7.426], [9.297, 8.988, 9.423], [8.942, 8.706, 1.26], [10.587, 1.573, 3.65], [4.792, 4.395, 0.816], [0.857, 7.122, 7.757], [1.963, 3.437, 1.291], [4.687, 8.586, 2.836], [8.172, 1.002, 10.611], [5.267, 8.914, 6.185], [0.972, 4.185, 3.929], [6.29, 9.42, 8.238], [3.306, 10.143, 0.94], [5.455, 2.648, 6.814], [8.229, 3.642, 9.038], [8.284, 10.437, 3.981], [3.307, 6.719, 6.581], [1.773, 10.16, 9.402], [0.995, 6.061, 5.275], [4.06, 8.766, 8.931], [6.597, 0.15, 2.26], [10.46, 0.796, 10.011], [9.18, 5.061, 6.717], [0.866, 4.854, 8.513], [4.025, 2.218, 1.417], [2.659, 2.012, 10.154], [8.47, 5.452, 4.445], [8.152, 2.295, 2.87], [3.706, 10.322, 5.026]]}}, "run_times": ["melt and quench on the learned potential PET-MAD-S 1.6 (with VASP's single points, to correct its pressure), 6 runs (101 to 103 atoms): 5,490 to 7,942 s each on 4 vCPUs (AMD EPYC).", "r²SCAN+rVV10 relaxation in VASP, 6 runs (101 to 103 atoms): 253 to 1,242 s each on 16 vCPUs (AMD EPYC, Intel Xeon).", "r²SCAN response to a field in VASP, 4 runs (101 to 103 atoms): 1,097 to 1,628 s each on 16 vCPUs (AMD EPYC, Intel Xeon).", "r²SCAN+rVV10 force constants in VASP, 4 runs (101 to 103 atoms): 676 to 762 s each on 16 vCPUs (AMD EPYC, Intel Xeon).", "r²SCAN+rVV10 elastic constants in VASP, 5 runs (101 to 103 atoms): 796 to 1,305 s each on 16 vCPUs (AMD EPYC, Intel Xeon).", "HSE06 levels in VASP, 4 runs (101 to 103 atoms): 140 to 262 s each on 16 vCPUs (AMD EPYC).", "r²SCAN optical spectrum in VASP, 4 runs (101 to 103 atoms): 348 to 494 s each on 16 vCPUs (AMD EPYC, Intel Xeon).", "r²SCAN+rVV10 elastic constants in VASP, with no result: 914 s on 16 vCPUs (AMD EPYC)."]}